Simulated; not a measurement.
{"formula": "AuSb4Te7", "space_group": "P-3m1", "property": "optical response and colour of a metal", "method": {"name": "r²SCAN+rVV10", "program": "dft", "known_error": "In our tests on 21 metals, its reflectance near 633 nm missed the measured one by 4 percentage points in the median, but by 19 to 28 in copper, TiN and AuAl₂, and in an earlier test by 38 in VN."}, "notes": ["The spectrum is that of independent particles, without local fields or spin–orbit coupling. The free electrons' damping isn't calculated, but taken as 0.1 eV. The transitions between bands are smeared by 0.1 eV, and their lifetimes, which would smooth peaks and dips, are left out.", "A reflectance is a flat surface's at normal incidence, and the colour is that of its mirror reflection in daylight. They and ε are means over polarisations. The film is free-standing and has that mean ε, and the sunlight is AM1.5G. The sphere is far smaller than the wavelength, and a value for a range is a mean over photon energy.", "Local fields would change ε most for light polarised perpendicular to its layers.", "The lowest plasmon is taken as the first energy at which ε₁ rises through zero with an ε₂ under 2, or under 5 if that zero is sharp. The strongest peak of energy loss can lie far higher. Over 8 eV ε₁ often grazes zero, so the plasmon can be many eV wide, and another zero could have counted. Its energy hasn't been tested against measurement."], "structure": {"cell": {"a": 4.256, "c": 23.695}, "sites": [["Au", "1a", 0, 0, 0], ["Sb", "2d", "1/3", "2/3", 0.1459], ["Sb", "2d", "1/3", "2/3", 0.416], ["Te", "1b", 0, 0, 0.5], ["Te", "2c", 0, 0, 0.2182], ["Te", "2d", "1/3", "2/3", 0.6563], ["Te", "2d", "1/3", "2/3", 0.935]], "relaxed_in": "r²SCAN+rVV10", "starting_structure": "a calculated one from the Alexandria database"}, "values": {"unscreened_plasma_energy_of_free_electrons_eV": 1.91, "least_unscreened_plasma_energy_over_polarisations_eV": 1.09, "polarisation_of_plasmon_and_onset": "across c", "lowest_plasmon_eV": 16.47, "interband_onset_eV": null, "reflectance_percent": {"450 nm": 73, "550 nm": 67, "633 nm": 66, "650 nm": 66}, "permittivity_at_633_nm": {"ε1": -1.8, "ε2": 45}, "interband_ε2": {"0.5 eV": 32, "0.75 eV": 32, "1 eV": 29, "1.25 eV": 41, "1.5 eV": 53, "2 eV": 44, "3 eV": 17, "5 eV": 2.7}, "plasmonic_quality_−ε1/ε2_at_633_nm": 0.04, "colour_CIELAB": {"L*": 86, "a*": 0, "b*": -4, "C*": 4}, "sunlight_absorbed_by_an_opaque_piece_percent": 34, "daylight_through_a_10_nm_film_percent": 9, "width_of_hyperbolic_range_eV": 0.0, "absorption_of_a_small_sphere_in_water_um2_per_um3": {"400 to 700 nm": 7.1, "700 to 1350 nm": 2.1}, "mean_interband_ε2_from_800_to_2500_nm": 37}, "ground_state": {"method": "r²SCAN+rVV10", "program": "dft", "energy_above_hull_meV_per_atom": 22, "magnetic_order": "none"}, "notes_on_the_results": {"notes": ["The free electrons' plasma energy is 1.91 eV (2.2 across c and 1.1 along c). The plasmon is given for light polarised across c, where the crystal conducts best. That polarisation's ε₁ first rises through zero at 0.29 eV, but with an ε₂ of 59 that is too damped to count as a plasmon. The lowest zero that is sharp, or has little loss, is the plasmon at 16.47 eV.", "Up to 8 eV, the mean ε₂ of the transitions between bands has a local peak of 55 at 1.6 eV. For light polarised across c, the ε₂ of the transitions between bands is already over 1 at 0.3 eV, the lowest energy that is looked at, so no onset is given. A clear window, in which it stays under 1 just above the plasmon, is looked for only where the plasmon lies under 5 eV.", "At 633 nm, depending on the polarisation, it reflects 66% across c and 68% along c, a contrast of 3 points by the unrounded values.", "The absorption of a small sphere of it in water has no strong, clear peak between 0.5 and 5 eV, but rises to 194 μm² per μm³ by 5 eV. The sphere's plasmon needs ε₁ near −3.5 and a small ε₂.", "From 6.26 eV to 6.72 eV, ε₁ is negative for one polarisation and positive for another, and that is the widest of several such stretches. But to count as hyperbolic it has to be larger in size than ε₂ in both, and no such range is 0.05 eV wide. Within that stretch it comes nearest at 6.44 eV, where ε is −0.90 + 3.3i across c and 0.46 + 2.9i along c."]}, "run_times": {"this_property": ["r²SCAN+rVV10 single point with independent-particle optics (12 atoms, 200 k-points, 196 bands, k·p interpolation between the k-points): 56 s on 16 vCPUs (AMD EPYC)."]}}